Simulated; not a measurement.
{"formula": "Sc2CoP", "space_group": "Amm2", "property": "magnetocrystalline anisotropy and orbital moments", "method": {"name": "r²SCAN with spin–orbit coupling, in the projected form, by second variation, summed by tetrahedra", "program": "dft", "known_error": "On 20 ferromagnetic metals in our tests, given their measured structures and orders, it had the measured easy direction for 16 and the anisotropy constant within a factor of two for 10, but another order can reverse its sign. r²SCAN has no unique form for spins that can tilt. On 60 random magnets with small cells, in the DFT code but with smearing, older PAW data and coarser k-meshes, the spin–orbit part in its multicollinear form, which we trust less, differed from the projected form's by a median of 21%, and had the other sign for 6. In the projected form, second variation came within 10% of self-consistent runs for 56 of the 58 of those that had both."}, "notes": ["The anisotropy is for 0 K, and includes the dipolar energy. We haven't tested the orbital moments against measurements.", "An element's sites are numbered as they come in the structure.", "The remaining notes are on the crystal's structure and ground state.", "r²SCAN puts the magnetic metals Cr, Fe and Co too low in energy beside many of their compounds, so one that has been made can seem unstable, most of all where that element is among its competing phases.", "r²SCAN can give a metal moments that are too large, or that the real one lacks, and can choose the wrong order."], "structure": {"cell": {"a": 3.794, "b": 3.593, "c": 9.815}, "sites": [["Sc", "2a", 0, 0, 0], ["Sc", "2b", 0.5, 0, 0.2828], ["Co", "2a", 0, 0, 0.7156], ["P", "2b", 0.5, 0, 0.5693]], "relaxed_in": "r²SCAN", "starting_structure": "a calculated one from the Alexandria database"}, "values": {"anisotropy_constant_MJ_per_m3": 0.12, "anisotropy_energy_meV_per_magnetic_atom": 0.05, "easy_axis": "b", "hard_axis": "a", "direction_is_clear_of_the_k_point_error": true, "orbital_moments_μB": {"spins along b": {"Sc2": -0.004, "Co": 0.06}, "spins along c": {"Sc2": -0.009, "Co": 0.057}}}, "ground_state": {"method": "r²SCAN", "program": "dft", "energy_above_hull_meV_per_atom": 36, "magnetic_order": "antiferromagnetic"}, "notes_on_the_results": {"notes": ["In the calculated order, spins are parallel out to 3.79 Å, and opposed in half of the Co–Co pairs at 5.23 Å and in all at 6.46 Å. The real crystal's pattern can be another.", "Spin–orbit coupling is added to the collinear state by second variation. In r²SCAN the spin moments within atomic spheres are Sc2 ±0.19, Co ±1.24 μB.", "The easiest direction is b. Spins along c cost 0.050 meV per magnetic atom more, and along a, the hardest, 0.065. The barrier between the first two is K = 0.120 MJ/m³, to within about 0.037 from the k-points and how they are summed.", "In meV per magnetic atom, the energy along c less that along b is made of +0.0303 from spin–orbit coupling in second variation with smearing, +0.0168 from removing the smearing and +0.0030 from the dipolar fields between the atoms (without a sample's shape). Half the change in each element's spin–orbit energy is Sc +0.0021, Co +0.0243, P +0.0037. That splits what two elements cause together equally between them, and would add up to the first part if second order were exact. The shares leave out what removing the smearing adds, so they are at best a rough guide to which element causes the anisotropy.", "Orbital moments are means over a site's atoms, projected on orthogonalised (Löwdin) atomic orbitals, in second variation, and positive where parallel to the atom's spin.", "The dipolar part is summed over the spin density of the run without spin–orbit coupling. It leaves out each atom's field on itself, taking an atom to be all the points that lie nearest to it. With touching spheres as the atoms, it would be +0.002 meV per magnetic atom, in place of +0.003.", "In its projected form, r²SCAN sees the spin density only along the direction that is being tested, so a tilt of the spins away from that direction has no exchange field.", "The finest k-mesh has 2,592 points. The directions' energies are summed on it by tetrahedra, which have no smearing but converge more slowly with the k-mesh. The density, the spin and orbital moments and the elements' shares have a Gaussian smearing of 0.1 eV. The PAW data and the cutoff, of 561 eV, are the defaults of the DFT code."]}, "run_times": {"this_property": ["r²SCAN single point (8 atoms, 324 k-points, spin-polarised): 33 s on 4 vCPUs (Intel Xeon).", "NumPy and SciPy, dipolar sum over the spin density: 3 s on 4 vCPUs (Intel Xeon).", "r²SCAN single point with force-theorem magnetic anisotropy, continued from the converged state (8 atoms, 324 k-points, 2,592-point k-mesh for the non-self-consistent bands, spin-polarised): 3.6 min on 4 vCPUs (Intel Xeon).", "Together these used 17 vCPU-minutes."]}}